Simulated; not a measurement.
{"property": "migration barrier, by several methods", "host": "SiC", "host_structure": "3C", "defect": "interstitial B", "charge": 3, "unpaired_electrons": 0, "definition": "The highest point of the lowest path that was found on which the guest can travel without end in at least one direction, counted from the defect's lowest form (a form is a relaxed local minimum), at a fixed charge and spin. As for diffusion in equilibrium, the path needn't pass through that form, though a guest that starts there has to get out of it first. The guest may take a host atom's site while that atom stays beside it (within 3.3 Å for the lowest form, unless the path has a lower one, and about 4.7 Å on the way, or 0.3 Å more in the larger cell). It leaves out the energy to form the defect, and any trapping at others. That path is r²SCAN's, for travel in all three dimensions. A rough first look in r²SCAN tried the charges +3, +1 and −1. This one was taken as the lowest of those over part of the gap. It needn't be the stable one at a given Fermi level.", "in_every_method": "The structures are r²SCAN's, in fixed supercells on the host's r²SCAN lattice, and the other methods' values are at those. A method shares the doubts of those that it builds on. There is no zero-point, thermal or spin–orbit term, and the two functionals have no added dispersion term. The values are for supercells with no spin polarisation, and a state with opposite moments on two parts of the defect can be lower. A charged cell has a uniform background, and no correction, which would nearly cancel in a barrier.", "check_against_measurements": "Only the two functionals were set against measurements of anything like this defect. The search can miss a lower form or path, which no later method would mend, and a measured barrier can include trapping or be along a harder direction.", "methods": [{"method": "r²SCAN", "program": "dft", "how": "Plane-wave PAW DFT, on the host's r²SCAN lattice, with the supercell fixed and all atoms free. Forms were relaxed from many starts and joined by climbing-image elastic bands, in r²SCAN at 420 eV, in 128 sites with one mean-value k-point. The search then went on from its low forms and hops in 250 sites with one mean-value k-point. In all it took 77 relaxations and 38 bands in r²SCAN. r²SCAN's barrier is from single points on the deciding structures, at 520 eV with 2×2×2 k-points. Those runs were made earlier, and aren't among the times below.", "known_error": "It missed 10 loosely measured barriers of interstitials, most in nitrides, by 0.43 eV on average (at worst 1.15 too low).", "barrier_eV": 2.91}, {"method": "HSE06", "program": "dft", "how": "r²SCAN's value, plus the change from r²SCAN to HSE06 in self-consistent single points, in 128 sites at 520 eV with one mean-value k-point.", "known_error": "With its own structures it did about as well as r²SCAN on those.", "barrier_eV": 3.09}, {"method": "RPA+ on r²SCAN's orbitals", "program": "dft", "how": "r²SCAN's value, plus the change from r²SCAN to exact exchange with random-phase correlation and a local short-range correction, evaluated once on r²SCAN's orbitals. That is for the whole cell of 128 sites at 500 eV, without the cores' correlation, at the one k-point (½, ½, 0).", "known_error": "It wasn't checked on this sort of defect, and was no nearer than r²SCAN to other guests' measured barriers. Another k-point moved its change by up to 0.24 eV in a test with a small gap, and by 0.03 or less in four others.", "barrier_eV": 3.01, "each_run_with_its_scf": ["21.6 minutes on 32 vCPUs, with 23 GiB", "20.7 minutes on 32 vCPUs, with 24 GiB"]}, {"method": "RPA+ on HSE06's orbitals", "program": "dft", "how": "HSE06's value, plus the change from HSE06 to exact exchange with random-phase correlation and a local short-range correction, evaluated once on HSE06's orbitals. That is for the whole cell of 128 sites at 500 eV, without the cores' correlation, at the one k-point (½, ½, 0).", "known_error": "It wasn't checked on this sort of defect, and was no nearer than r²SCAN to other guests' measured barriers. Other k-points moved its change by up to 0.05 eV in five hops in Si and Ge.", "barrier_eV": 3.02, "each_run_with_its_scf": ["25.9 minutes on 32 vCPUs, with 37 GiB", "29.6 minutes on 32 vCPUs, with 37 GiB"]}, {"method": "CCSD(T) embedded in RPA+", "program": "dft", "how": "The value in RPA+ on HSE06's orbitals, plus the change when coupled cluster with singles, doubles and perturbative triples replaces it for 56 electrons on and around 1 B, 9 Si and 7 C, in the same cell and at the same k-point. It keeps about 8 to 11 virtual natural orbitals for each occupied one, with an MP2 correction for more. The rest of the crystal stays in RPA+.", "known_error": "It wasn't checked on this sort of defect, and was no nearer than r²SCAN to other guests' measured barriers. A larger region or more virtual orbitals moved it by up to 0.03 eV in five simple closed-shell hops.", "barrier_eV": 3.07, "each_run_with_its_scf_and_rpa": ["56.6 minutes on 32 vCPUs, with 41 GiB", "60.6 minutes on 32 vCPUs, with 41 GiB"]}], "warnings_in_those_runs": {"correlation_precision": "With these settings, the correlated method runs partly below double precision."}, "structures": {"about": "r²SCAN's places in the smaller cell, in Å, of the atoms near the change, at the minimum and then at the saddle, where like atoms are paired by nearness. The saddle needn't lie beside the minimum, so the arrows needn't show a single hop, and an atom's periodic image may be nearer to the guest than the place that is shown. A star marks CCSD(T)'s region.", "unit_cell_ang": [[4.356, 0.0, 0.0], [0.0, 4.356, 0.0], [0.0, 0.0, 4.356]], "supercell_ang": [[0.0, 8.713, 8.713], [8.713, 0.0, 8.713], [8.713, 8.713, 0.0]], "atoms": ["B* 0.00 0.00 0.00 → -1.44 0.48 -0.16", "Si* -2.30 0.00 0.00 → -2.96 -0.64 -0.41", "C* -1.00 1.01 1.01 → -1.01 1.13 1.09", "C* -1.00 -1.01 -1.01 → -1.13 -0.92 -0.96", "C* 1.02 -1.01 1.01 → 1.11 -1.08 1.09", "C* -3.27 -1.10 1.10 → -3.43 -1.25 1.17", "C* 1.02 1.01 -1.01 → 1.12 1.11 -1.10", "C* -3.27 1.10 -1.10 → -3.15 1.07 -1.02", "Si* 0.01 0.00 2.31 → 0.05 -0.01 2.19", "Si* 0.01 2.31 0.00 → 0.09 2.26 -0.04", "Si* 0.01 -2.31 0.00 → 0.02 -2.17 0.05", "Si* 0.01 0.00 -2.31 → 0.05 0.07 -2.23", "Si* 2.31 0.00 0.00 → 2.21 0.00 0.00", "Si* -4.37 -2.18 0.00 → -4.51 -2.36 0.06", "Si* -4.37 0.00 -2.18 → -4.40 -0.04 -2.29", "Si* -2.19 -2.20 -2.20 → -2.23 -2.22 -2.26", "C* -5.44 -1.09 -1.09 → -5.40 -1.10 -1.07", "C -3.25 -3.26 -1.08 → -3.28 -3.26 -1.07", "Si -2.18 2.19 -2.19 → -2.12 2.21 -2.22", "C -3.25 -1.08 -3.26 → -3.26 -1.09 -3.31", "C -1.09 3.28 -1.10 → -1.06 3.29 -1.10", "Si -2.19 2.20 2.20 → -2.17 2.19 2.18", "Si -4.37 2.18 0.00 → -4.35 2.19 0.04", "Si -4.37 0.00 2.18 → -4.40 -0.01 2.21", "Si -2.18 -2.19 2.19 → -2.18 -2.22 2.21", "C -1.09 1.10 -3.28 → -1.07 1.10 -3.29"]}, "run_times": ["r²SCAN single point, in the DFT code, 2 runs (129 atoms): 9 to 13 s each on 16 vCPUs (AMD EPYC).", "HSE06 single point, in the DFT code, 2 runs (129 atoms): 48 to 66 s each on 16 vCPUs (AMD EPYC).", "RPA+ single point on r²SCAN's orbitals, in the DFT code, 2 runs (129 atoms): 1,242 to 1,296 s each on 32 vCPUs (AMD EPYC).", "RPA+ single point on HSE06's orbitals, in the DFT code, 2 runs (129 atoms): 1,554 to 1,778 s each on 32 vCPUs (AMD EPYC).", "CCSD(T) within RPA+ single point on HSE06's orbitals, in the DFT code, 2 runs (129 atoms): 3,399 to 3,638 s each on 32 vCPUs (AMD EPYC)."]}